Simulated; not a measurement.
{"material": "amorphous SiO₂/largely crystalline HfO₂ with an oxide layer of Sr, at 10.9×10¹⁴ cations/cm²", "family": "thinner and thicker dipole layers between amorphous silica and largely crystalline hafnia", "design": {"dopant": "Sr", "codopant": null, "share": 50, "cations": 12}, "added_cations_1e14_per_cm2": {"Sr": 10.88}, "method": "Learned potentials made this structure. NEP89 quenched the two films, and PET-MAD relaxed them, and then, with every mass set to 25 u, melted the middle of the stack at 5000 K, held it at 3200 K for 4.5 ps, cooled it to 1400 K in 9 ps and then to 100 K, and relaxed it. r²SCAN at 500 eV (PAW, Γ point, dipole correction) then relaxed it for up to 12 steps, towards 0.12 eV/Å. Atoms tagged 0 stayed where the potentials put them, and those tagged 2 moved as one body. The undoped stacks' and crystalline oxides' values were calculated beforehand in the DFT code, with the same PAW files. A threshold shift is the vacuum step of a blank, which is the same stack with a layer of HfO₂, less this stack's. The blank's layer has as many cations as this one. What HSE06 adds to the blank is taken from a blank with eight. No cell was tested for whether bonds still join the silica to the hafnia.", "check_against_measurements": "At this dose the method failed its check. With La, Al and Y, mean shifts from the blank were 0.37 V off, where predicting no shift gives 0.29, though the three came out in the measured order. From the stack with no layer, which wasn't the check's zero, they were 0.20 V off. The measured values were interpolated or scaled from other doses, and the other elements and quantities are unchecked at this one. Measured with Sr alone, in other stacks: the most negative of five caps of unknown dose (Kirsch et al., Applied Physics Letters, 2008), whose shifts were 0.25 to 0.6 V in size (Sivasubramani et al., VLSI Symposium 2007).", "limits": "There is no silicon channel, gate metal or fixed charge, and the layer was put at the interface by hand. The potentials have no explicit long-range electrostatics. PET-MAD's energies favour large dipoles more than r²SCAN's do, so it probably exaggerates differences between layers. The slab's free faces can set its gap. The melt's height is fixed by an assumed volume for each oxide, which the added thickness mostly repeats.", "note": "This is one small glass. Its step scatters from glass to glass by 0.6 to 1.2 V, depending on the layer, so only the mean of many is a prediction. A state's shares are as the DFT code divides it among the atoms, and another division would give other shares.", "zero_of_the_shifts": "The blank only adds HfO₂ to HfO₂, which should shift nothing, yet its vacuum step lies 0.41 ± 0.05 V from that of the stack with no layer, for an unknown cause. So the zero of these shifts is unsure by about that much, and those from the blank were mostly more negative than the measured ones.", "threshold_shift_of_all_cells_V": {"mean": -1.608, "standard_error": 0.092, "cells": 128, "mean_from_the_stack_with_no_layer": -1.198}, "r2SCAN": {"vacuum_step_hafnia_less_silica_eV": 1.091, "slab_gap_eV": 2.419, "highest_filled_state_shares": {"O": 0.92, "Si": 0.0, "Hf": 0.0, "Sr": 0.07}, "lowest_empty_state_shares": {"O": 0.65, "Si": 0.14, "Hf": 0.01, "Sr": 0.2}, "threshold_shift_V": -3.342, "largest_force_left_eV_per_angstrom": 0.116, "dopants": {"Sr": {"effective_coordination_number": 4.84, "oxygen_bond_angstrom": 2.507, "share_of_its_oxygens_on_Si": 0.58, "share_of_its_oxygens_on_Hf": 0.42}}, "Si_O_Si_bridges": 40, "oxygens_on_one_Si": 16, "O_O_bonds": 0}, "structure_from_the_learned_potentials": {"cell_angstrom": [10.5, 10.5, 30.0], "elements": "O O O O O Si Si Si Si O Si Si O O O O O O O O Si Si O O Si Si O O O O Si O O Si Si O O Si O O Si Si Si Si O Si O O O O O O Si Si O O O Si O O O O O Si O O O O O Si O O Hf O Hf Hf Hf Hf O O O O O O O O O O O Hf O O O O O O O O O O O O O O Hf Hf Hf O O O O O Hf Hf Hf O O O O O Hf Hf Hf Hf Hf Hf O Hf O Hf Hf O O O O O Hf Hf O O Hf O O O O Sr Sr Sr O O Sr O Sr O Sr O Sr O Sr Sr O Sr O Sr Sr O O O", "tags": "011010011110010011100101011000111100001111111011100001110000000000111001221111211121211221222121121212211212212121211212122122221122111121222112111111111111111111111111", "positions_angstrom": [[1.5, 6.109, 8.409], [8.078, 1.185, 11.905], [1.034, 0.342, 16.474], [9.453, 1.032, 5.082], [9.202, 6.013, 12.066], [4.208, 8.184, 6.087], [9.647, 2.476, 5.877], [8.234, 4.464, 9.222], [0.004, 0.117, 15.287], [3.863, 9.605, 10.633], [7.595, 5.931, 11.775], [3.072, 6.487, 8.276], [7.533, 4.379, 7.779], [5.875, 0.816, 10.63], [8.498, 3.562, 5.464], [2.8, 2.696, 7.401], [2.186, 1.52, 9.637], [10.365, 2.276, 11.558], [8.674, 7.268, 15.087], [9.347, 2.106, 7.44], [7.524, 4.675, 6.192], [9.047, 1.818, 10.763], [7.769, 8.031, 7.521], [1.279, 0.144, 12.195], [6.704, 9.218, 7.551], [10.472, 6.41, 8.614], [10.34, 7.277, 9.981], [3.265, 4.152, 5.317], [8.193, 6.123, 5.808], [9.105, 8.671, 5.281], [0.828, 1.586, 12.738], [5.701, 2.422, 12.652], [9.334, 0.635, 9.607], [6.455, 1.079, 12.125], [9.963, 10.041, 5.594], [0.976, 9.902, 5.074], [5.645, 8.907, 6.366], [2.952, 1.328, 8.266], [4.933, 4.418, 14.351], [6.968, 4.724, 12.684], [0.106, 6.59, 11.501], [1.261, 8.192, 13.637], [10.052, 6.56, 15.476], [5.452, 4.056, 12.884], [9.732, 5.004, 8.868], [2.338, 2.895, 5.845], [6.133, 10.357, 13.094], [3.522, 6.516, 9.777], [7.457, 5.49, 10.188], [3.351, 7.867, 7.44], [0.69, 3.065, 5.713], [9.98, 10.101, 7.216], [4.397, 5.188, 5.955], [4.993, 10.298, 9.723], [5.929, 9.175, 8.986], [6.908, 7.328, 12.106], [5.934, 4.643, 5.752], [2.359, 10.478, 5.689], [3.961, 5.355, 7.524], [3.424, 9.337, 5.267], [2.252, 0.192, 7.321], [2.692, 1.472, 5.095], [4.458, 0.77, 8.53], [8.807, 7.499, 6.414], [10.143, 7.243, 7.277], [4.354, 6.725, 5.34], [8.955, 10.368, 15.725], [4.36, 4.648, 11.855], [2.131, 2.512, 12.944], [9.003, 0.622, 7.997], [7.481, 0.161, 7.568], [0.409, 8.035, 12.227], [4.024, 5.056, 24.497], [5.174, 3.306, 24.922], [8.267, 8.551, 20.853], [5.792, 6.826, 19.389], [0.783, 4.9, 17.223], [0.373, 10.266, 19.725], [10.424, 3.315, 24.926], [1.62, 10.238, 21.289], [4.287, 1.232, 18.97], [4.182, 10.32, 21.128], [2.732, 3.313, 24.873], [9.417, 6.814, 20.993], [5.494, 5.057, 23.108], [9.41, 10.274, 21.129], [9.357, 3.234, 21.043], [5.493, 8.558, 23.105], [10.42, 10.314, 24.921], [5.577, 10.276, 19.641], [7.978, 10.313, 24.871], [8.02, 8.562, 22.914], [5.495, 1.56, 23.103], [0.019, 1.364, 14.168], [2.729, 10.31, 24.868], [0.064, 6.947, 17.031], [9.976, 4.988, 19.226], [2.773, 1.565, 22.913], [4.4, 5.391, 18.989], [2.771, 8.564, 22.909], [1.675, 1.457, 19.393], [5.171, 10.309, 24.918], [5.168, 6.807, 24.92], [6.935, 3.274, 21.202], [3.148, 5.155, 20.639], [1.359, 10.315, 23.395], [3.154, 1.607, 20.781], [8.022, 5.061, 22.916], [10.42, 6.811, 24.922], [4.073, 3.357, 20.742], [7.977, 6.815, 24.871], [2.452, 4.813, 16.288], [6.612, 3.309, 23.396], [8.137, 1.52, 20.79], [1.362, 3.315, 23.397], [4.406, 8.611, 19.143], [0.509, 3.033, 17.625], [8.024, 1.564, 22.915], [6.846, 10.313, 21.302], [7.981, 3.312, 24.873], [8.278, 5.027, 20.797], [4.021, 8.558, 24.494], [9.272, 8.562, 24.499], [0.373, 6.931, 19.602], [6.608, 6.809, 23.397], [9.275, 5.061, 24.5], [2.728, 6.814, 24.864], [4.027, 1.559, 24.497], [4.205, 6.852, 21.011], [0.296, 3.091, 19.708], [6.61, 10.31, 23.396], [0.243, 8.564, 23.109], [1.622, 3.417, 21.175], [6.909, 6.857, 21.26], [6.974, 8.677, 19.299], [7.041, 1.152, 19.109], [9.276, 1.564, 24.5], [3.082, 8.554, 20.795], [0.245, 1.568, 23.109], [2.773, 5.059, 22.911], [1.357, 6.813, 23.393], [1.868, 5.603, 18.923], [9.653, 8.627, 19.187], [0.243, 5.063, 23.107], [7.206, 5.357, 19.196], [5.774, 3.327, 18.887], [2.477, 4.733, 13.873], [8.244, 9.03, 13.384], [8.35, 3.037, 9.976], [1.286, 5.56, 11.667], [8.15, 8.453, 17.213], [1.621, 6.831, 21.217], [4.48, 7.304, 11.667], [5.929, 7.038, 17.312], [8.672, 2.021, 17.004], [0.384, 9.281, 14.427], [3.437, 6.966, 17.312], [9.646, 1.423, 19.27], [2.564, 3.977, 10.394], [2.623, 1.87, 17.199], [9.943, 4.943, 15.627], [3.596, 0.247, 12.854], [1.683, 8.592, 19.26], [1.349, 9.703, 10.071], [6.795, 5.251, 15.733], [2.834, 8.332, 13.451], [0.866, 6.811, 14.475], [6.875, 3.296, 16.799]]}, "structure_after_r2SCAN": {"cell_angstrom": [10.5, 10.5, 30.0], "elements": "O O O O O Si Si Si Si O Si Si O O O O O O O O Si Si O O Si Si O O O O Si O O Si Si O O Si O O Si Si Si Si O Si O O O O O O Si Si O O O Si O O O O O Si O O O O O Si O O Hf O Hf Hf Hf Hf O O O O O O O O O O O Hf O O O O O O O O O O O O O O Hf Hf Hf O O O O O Hf Hf Hf O O O O O Hf Hf Hf Hf Hf Hf O Hf O Hf Hf O O O O O Hf Hf O O Hf O O O O Sr Sr Sr O O Sr O Sr O Sr O Sr O Sr Sr O Sr O Sr Sr O O O", "tags": "011010011110010011100101011000111100001111111011100001110000000000111001221111211121211221222121121212211212212121211212122122221122111121222112111111111111111111111111", "positions_angstrom": [[1.5, 6.109, 8.409], [8.095, 1.233, 11.908], [1.089, 0.528, 16.363], [9.453, 1.032, 5.082], [9.215, 6.076, 12.054], [4.208, 8.184, 6.087], [9.647, 2.476, 5.877], [8.226, 4.499, 9.227], [0.018, 0.261, 15.226], [3.896, 9.648, 10.657], [7.61, 5.995, 11.769], [3.072, 6.487, 8.276], [7.533, 4.379, 7.779], [5.918, 0.854, 10.61], [8.498, 3.562, 5.464], [2.8, 2.696, 7.401], [2.188, 1.521, 9.633], [10.385, 2.338, 11.482], [8.708, 7.357, 15.052], [9.347, 2.106, 7.44], [7.524, 4.675, 6.192], [9.041, 1.86, 10.748], [7.769, 8.031, 7.521], [1.316, 0.227, 12.16], [6.704, 9.218, 7.551], [10.478, 6.42, 8.621], [10.347, 7.308, 9.968], [3.265, 4.152, 5.317], [8.193, 6.123, 5.808], [9.105, 8.671, 5.281], [0.847, 1.671, 12.675], [5.716, 2.498, 12.626], [9.316, 0.658, 9.605], [6.467, 1.147, 12.121], [9.963, 10.041, 5.594], [0.976, 9.902, 5.074], [5.645, 8.907, 6.366], [2.952, 1.328, 8.266], [4.953, 4.521, 14.329], [7.0, 4.777, 12.66], [0.116, 6.658, 11.506], [1.272, 8.308, 13.612], [10.092, 6.664, 15.459], [5.478, 4.136, 12.871], [9.73, 5.019, 8.868], [2.338, 2.895, 5.845], [6.122, 10.43, 13.087], [3.52, 6.557, 9.773], [7.469, 5.554, 10.174], [3.351, 7.867, 7.44], [0.69, 3.065, 5.713], [9.98, 10.101, 7.216], [4.397, 5.188, 5.955], [5.021, 10.325, 9.734], [5.936, 9.185, 8.988], [6.919, 7.389, 12.096], [5.934, 4.643, 5.752], [2.359, 10.478, 5.689], [3.961, 5.355, 7.524], [3.424, 9.337, 5.267], [2.252, 0.192, 7.321], [2.692, 1.472, 5.095], [4.458, 0.77, 8.53], [8.807, 7.499, 6.414], [10.143, 7.243, 7.277], [4.354, 6.725, 5.34], [8.982, 10.489, 15.68], [4.4, 4.719, 11.825], [2.149, 2.614, 12.846], [9.003, 0.622, 7.997], [7.481, 0.161, 7.568], [0.429, 8.118, 12.193], [4.119, 5.21, 24.52], [5.269, 3.459, 24.944], [8.332, 8.702, 20.874], [5.861, 6.964, 19.434], [0.793, 5.025, 17.258], [0.436, 10.409, 19.784], [10.519, 3.469, 24.948], [1.724, 10.403, 21.307], [4.338, 1.368, 18.981], [4.271, 10.465, 21.149], [2.827, 3.467, 24.895], [9.494, 6.965, 21.029], [5.59, 5.211, 23.131], [9.492, 10.409, 21.174], [9.438, 3.39, 21.085], [5.589, 8.712, 23.128], [10.516, 10.468, 24.943], [5.642, 10.419, 19.656], [8.074, 10.466, 24.894], [8.116, 8.716, 22.937], [5.59, 1.714, 23.126], [0.011, 1.48, 14.074], [2.824, 10.464, 24.891], [0.079, 7.082, 16.994], [10.032, 5.138, 19.242], [2.868, 1.719, 22.936], [4.461, 5.529, 19.012], [2.867, 8.718, 22.931], [1.729, 1.61, 19.414], [5.266, 10.463, 24.941], [5.264, 6.961, 24.943], [7.016, 3.424, 21.203], [3.213, 5.29, 20.675], [1.455, 10.469, 23.418], [3.222, 1.744, 20.802], [8.118, 5.215, 22.939], [10.515, 6.965, 24.944], [4.142, 3.496, 20.763], [8.072, 6.969, 24.894], [2.469, 4.861, 16.313], [6.708, 3.463, 23.419], [8.202, 1.673, 20.823], [1.458, 3.469, 23.42], [4.473, 8.743, 19.157], [0.513, 3.164, 17.651], [8.119, 1.718, 22.938], [6.928, 10.456, 21.311], [8.076, 3.466, 24.896], [8.356, 5.175, 20.82], [4.117, 8.712, 24.517], [9.367, 8.716, 24.522], [0.449, 7.079, 19.659], [6.704, 6.963, 23.419], [9.37, 5.215, 24.523], [2.823, 6.968, 24.887], [4.122, 1.712, 24.519], [4.287, 6.993, 21.028], [0.355, 3.239, 19.748], [6.706, 10.464, 23.418], [0.339, 8.718, 23.132], [1.699, 3.581, 21.189], [6.984, 7.009, 21.27], [7.038, 8.814, 19.306], [7.114, 1.291, 19.123], [9.371, 1.718, 24.523], [3.166, 8.7, 20.821], [0.34, 1.722, 23.132], [2.868, 5.213, 22.934], [1.453, 6.967, 23.416], [1.919, 5.74, 18.922], [9.714, 8.768, 19.205], [0.338, 5.217, 23.13], [7.276, 5.502, 19.212], [5.832, 3.467, 18.92], [2.47, 4.809, 13.932], [8.232, 9.126, 13.432], [8.318, 3.066, 9.964], [1.297, 5.63, 11.67], [8.215, 8.53, 17.236], [1.713, 6.965, 21.239], [4.501, 7.35, 11.671], [6.0, 7.161, 17.31], [8.646, 2.059, 17.093], [0.396, 9.411, 14.376], [3.535, 7.037, 17.349], [9.708, 1.565, 19.324], [2.556, 3.955, 10.496], [2.651, 2.039, 17.233], [10.025, 5.05, 15.59], [3.613, 0.317, 12.889], [1.744, 8.736, 19.302], [1.397, 9.694, 10.109], [6.85, 5.334, 15.756], [2.844, 8.453, 13.4], [0.902, 6.931, 14.443], [6.881, 3.372, 16.788]]}, "run_times": ["melt and quench of 2 cells with the learned potential PET-MAD, 64 runs (168 atoms): 3,206 to 5,577 s each on 4 vCPUs (AMD EPYC, Intel Xeon).", "r²SCAN relaxation, 128 runs (168 atoms): 98 to 1,326 s each on 16 vCPUs (AMD EPYC, Intel Xeon).", "HSE06 single point, 4 runs (168 atoms): 426 to 1,154 s each on 16 vCPUs (AMD EPYC, Intel Xeon)."]}